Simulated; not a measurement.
{"formula": "CaB4S7", "space_group": "Pmn2_1", "property": "spontaneous polarisation and its reversal", "method": {"name": "r²SCAN, by the Berry phase along a path from a relaxed non-polar structure, at 0 K", "program": "The DFT code, with our own scripts for that structure, the path, the branch and the barrier", "known_error": "No measurement tests this route's polarisation, but those of 22 ferroelectric phases were typically 28% from the measured ones in our tests."}, "notes": ["The polarisation by this route is the change from the reference, a non-polar structure halfway to the reversed crystal, on the one branch that the Berry phase follows over 11 points of a path from there to the crystal, which are interpolated and not relaxed. It is the charge that this route carries, and one that moves other atoms, or turns whole molecules, can give another size or the opposite sign.", "The reference was relaxed with its symmetry held, and is given with its own axes, origin and order of sites.", "The shifts of the crystal's sites run from the reference to the crystal, and are measured from the mean of the S atoms.", "Of five far references that were found, DFT was given only the two that a learned potential, PET-OMat, chose after relaxing each itself. No value here is the potential's.", "References were sought only in the crystal's primitive cell. An antipolar order that needs a larger cell wasn't tried, and could lie far lower, even below the crystal.", "The remaining notes are on the crystal's structure and ground state.", "The gap in r²SCAN is typically 20 to 30% too narrow, by our tests."], "caution": "Some of these results are doubtful; see the notes after them.", "values": {"spontaneous_polarisation_μC_per_cm2": null, "switching_barrier_upper_bound_meV_per_atom": 166, "polar_well_depth_upper_bound_meV_per_atom": 106, "ideal_switching_field_upper_bound_MV_per_cm": null, "polarisation_by_this_route_μC_per_cm2": 60.5, "its_components_along_the_axes_μC_per_cm2": {"c": -60.5}, "quanta_between_branches_μC_per_cm2": {"c": 22.3}, "shifts_along_the_polarisation_Å": {"Ca": -0.03, "B1": 0.65, "B2": 0.56, "S1": 0.04, "S2": 0.15, "S3": -0.08, "S4": -0.08}, "reference_band_gap_eV": 1.93, "reference_energy_above_the_crystal_meV_per_atom": 106, "reference_structure": {"space_group": "Pmmn", "origin_choice": 2, "cell": {"a": 6.931, "b": 12.693, "c": 5.365}, "sites": [["Ca", "2a", 0.25, 0.25, 0.1773], ["B", "4e", 0.25, 0.001, 0.8082], ["B", "4e", 0.25, 0.6256, 0.3202], ["S", "2b", 0.25, 0.75, 0.1473], ["S", "4e", 0.25, 0.1325, 0.707], ["S", "4e", 0.25, 0.5013, 0.1541], ["S", "4e", 0.25, 0.6276, 0.6563]]}}, "structure": {"cell": {"a": 13.165, "b": 5.469, "c": 5.27}, "sites": [["Ca", "2a", 0, 0.1569, 0], ["B", "4b", 0.1228, 0.6694, 0.3721], ["B", "4b", 0.2475, 0.1744, 0.389], ["S", "2a", 0, 0.8238, 0.4878], ["S", "4b", 0.1232, 0.3328, 0.4668], ["S", "4b", 0.1255, 0.7124, 1.0106], ["S", "4b", 0.2402, 0.8385, 0.5111]], "relaxed_in": "r²SCAN", "starting_structure": "a calculated one from the Alexandria database"}, "ground_state": {"method": "r²SCAN", "program": "dft", "energy_above_hull_meV_per_atom": 43, "magnetic_order": "none"}, "notes_on_the_results": {"notes": ["The polarisation is given as this route's and not as the crystal's, since the route breaks covalent bonds of B and S, and so doesn't show that a field could reverse the crystal.", "The path has a hump, 43% of the way from the crystal to the reference. It may be far smaller or absent on a better path, and another route could be easier. Without the hump, the barrier would be the reference's own height.", "No switching field is given, since the polarisation, as interpolated over 8 even steps, grows only slowly along part of the path, or falls there.", "The path has a gap at every point that was calculated.", "Another reference, in space group I4/mmm, lies 595 meV per atom above the crystal. Its unrelaxed path's barrier is 595 meV per atom. It gives the same polarisation.", "The search went on to far references, which take a large shear, or a shift of over 1.2 Å for some atom or 0.56 Å as a root mean square. Their paths' values are printed only for comparison, since a real crystal may well not switch by so long a route.", "A far one, in space group P2/c, lies 358 meV per atom above the crystal. Its unrelaxed path's barrier is 515 meV per atom, and it carries 27.1 μC/cm².", "A far one, in space group P-1, lies 259 meV per atom above the crystal. It gives no polarisation, since it has no gap, or one under 0.15 eV, in r²SCAN (whose gaps are usually too narrow)."]}, "run_times": {"this_property": ["r²SCAN relaxation, 11 runs (24 atoms): from 6 s (24 k-points, 2 steps) to 60 s (112 k-points, 10 steps) on 16 vCPUs, summing to 4.0 min.", "r²SCAN relaxation (24 atoms, 16 k-points, 5 steps): 20 s on 4 vCPUs (Intel Xeon).", "r²SCAN single point with band energies, 5 runs (24 atoms, 24 k-points): from 7 s (bands at 20 k-points) to 13 s (bands at 61 k-points) on 16 vCPUs (AMD EPYC), summing to 47 s.", "r²SCAN single point with band energies, 3 runs (12 atoms, 32 k-points): from 4 s (bands at 7 k-points) to 10 s (bands at 40 k-points) on 4 vCPUs (Intel Xeon), summing to 21 s.", "r²SCAN single point with Berry-phase polarisation, 37 runs (24 atoms): from 8 s to 22 s (both of those: 147 k-points) on 16 vCPUs, summing to 9.1 min.", "r²SCAN single point (12 atoms, 147 k-points): 10 s on 4 vCPUs (Intel Xeon).", "r²SCAN single point, 2 runs (24 atoms): 12 s (100 k-points) and 25 s (240 k-points) on 16 vCPUs (AMD EPYC).", "The learned potential PET-OMat, screening of polarisation-switching paths (24 atoms, 5 paths): 26 s on 4 vCPUs (Intel Xeon).", "Together these used 3.9 vCPU-hours."]}}